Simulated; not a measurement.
{"formula": "AgCuScF6", "space_group": "C2/c", "property": "lattice thermal conductivity", "of": {"temperature_K": 600}, "method": {"name": "the phonons' Boltzmann equation with three-phonon, four-phonon and isotope scattering but none by spins, and wave-like tunnelling between branches, on forces from r²SCAN", "program": "The DFT code, phono3py 4.13 and FourPhonon 1.3, with our own scripts for the force constants", "known_error": "In our tests near 300 K, some in PBEsol, crystals that were too anharmonic for this method or had imaginary modes came out at 0.3 to 4 times the measured value."}, "notes": ["The crystal is taken as perfectly ordered, and any mixing of its elements on one kind of site, as in a solid solution, would usually lower the conductivity, and greatly if their masses differ widely.", "The forces are those of the antiferromagnetic state that was calculated, at 0 K. Heat that the spins carry is left out, and so is their scattering of phonons. That scattering would lower the lattice's part, above all where the spins are disordered. In our test at 300 K, MnF₂, MnO and MnTe, and NiO and Fe₂O₃ with a U, came out at 0.7 to 1.4 times their measured conductivities, but Cr₂O₃ at 3.4 times.", "An element's sites are numbered in the order in which the structure lists them.", "Wavevectors q are in the reciprocal axes of the conventional cell.", "The remaining notes are on the crystal's structure and ground state.", "r²SCAN can choose the wrong magnetic order, or give one to a crystal that really has none."], "caution": "Some of these results are doubtful; see the notes after them.", "structure": {"cell": {"a": 5.603, "b": 9.138, "c": 10.1, "beta": 91.35}, "sites": [["Ag", "4a", 0, 0, 0], ["Cu", "4e", 0, 0.3321, 0.25], ["Sc", "4e", 0, 0.6704, 0.25], ["F", "8f", 0.1294, 0.491, 0.3542], ["F", "8f", 0.1575, 0.1879, 0.8695], ["F", "8f", 0.1822, 0.1855, 0.3462]], "relaxed_in": "r²SCAN", "starting_structure": "a calculated one from the Alexandria database"}, "values": {"conductivity_W_per_m_K": null}, "ground_state": {"method": "r²SCAN", "program": "dft", "energy_above_hull_meV_per_atom": 60, "magnetic_order": "antiferromagnetic", "kind_of_order_is_decided_in_this_method": false}, "notes_on_the_results": {"notes": ["The conductivity isn't settled, since in displacements as large as thermal motion's at 600 K the cubic forces are 33.5% of the harmonic ones, and we trust force constants of the lattice at rest only up to 30%. The fitted force constants give no imaginary phonon.", "Its phonons' widths are on average 17.0% of their frequencies, counting none as over 100%, where we trust this perturbation theory only up to 8%. Without four-phonon scattering, whose calculated rates are unsure once they are so high, the mean width would be 10.0%. The solution itself came to 0.81 W/(m K), as a mean over directions. That and the figures below may be far off, and count as no values. In our tests, crystals that were too anharmonic mostly came out at 0.4 to 0.9 times their measured conductivities, but CuI at 4 times. The force constants were fitted to the forces in 40 randomly displaced supercells, with Born charges found by perturbation theory with PBEsol+U, on the crystal as relaxed in that, with a U of 7 eV on Cu.", "By direction, the solution came to 0.85 W/(m K) along a, 1.02 along b and 0.56 along c, and its principal values are 0.53, 0.89 and 1.02. The lowest lies 18° from c.", "The heat capacity is 2.78 MJ/(m³ K). In displacements as large as classical thermal motion's, the cubic forces are 33% of the harmonic ones. The strongest bonds set that figure, which says little of a loosely held atom. Over all the modes, most of which carry little heat, the phonons' widths are on average 17.0% of their frequencies, and would be 10.0% without four-phonon scattering. Four-phonon collisions make 35% of the scattering of those that carry the heat.", "Half of the heat is carried by phonons below 44 cm⁻¹, and nine tenths below 359, in a spectrum that reaches 575 and whose widest gap runs from 294 to 342. Half is carried by free paths of over 1.1 nm, in modes that hold 2.3% of the heat capacity. Half is carried by phonons that are faster than 1.5 km/s, and half by those that live longer than 0.79 ps. These medians follow whichever modes still carry the heat, so more scattering can raise them.", "By frequency, in steps of 50 cm⁻¹ from zero, the shares of the heat are 57, 17, 7, 5, 2, 1, 0, 1, 2 and 2%, with 5% above 500. By branch, counted from the lowest at each wavevector, the first 6 carry 17, 22, 14, 8, 4 and 2%, and the other 48 together 34%.", "These are the 8 modes with the largest shares of the heat on this mesh of 350 wavevectors, each with its number of equivalent wavevectors, its frequency, speed and lifetime, and their joint share: branch 2 at q = (1/7, 0, 0), ×2, 16 cm⁻¹, 1.9 km/s, 12 ps, 3.4%; branch 1 at q = (0, 1/5, 1/5), ×4, 16 cm⁻¹, 2.1 km/s, 5.8 ps, 2.9%; branch 3 at q = (0, 1/5, 0), ×2, 34 cm⁻¹, 4.4 km/s, 1.9 ps, 2.4%; branch 3 at q = (1/7, 0, 0), ×2, 35 cm⁻¹, 3.9 km/s, 1.7 ps, 2.0%; branch 1 at q = (0, 1/5, 0), ×2, 12 cm⁻¹, 1.5 km/s, 12 ps, 1.7%; branch 3 at q = (0, 0, 1/5), ×2, 19 cm⁻¹, 2.8 km/s, 4.0 ps, 1.7%; branch 2 at q = (1/7, 1/5, −1/5), ×4, 24 cm⁻¹, 2.1 km/s, 3.4 ps, 1.6%; branch 2 at q = (0, 1/5, 1/5), ×4, 17 cm⁻¹, 1.9 km/s, 4.1 ps, 1.5%. The modes nearest Γ also stand for the longer waves that the mesh misses, so their shares, and those of the lowest frequencies, depend on the mesh. The four-phonon rates are sampled at random, so the lifetime and share of a mode that is scattered mostly that way can be far off.", "It would be 20% higher without four-phonon scattering, the same with one isotope of each element, and the same by relaxation times, which treat every collision as resisting the flow. Tunnelling between modes gives 69% of it, or 0.56 W/(m K), which is left out of the shares of the heat above. Our own correction for the longest sound waves, which phono3py's mesh samples poorly, gives 4% of the conductivity. In grains of 100 nm, whose walls scatter every phonon, it is 0.80 W/(m K), or 99% as much. That includes 0.56 W/(m K) of tunnelling, which was calculated again with the walls' scattering added to the modes' widths. Of the heat in those grains, tunnelling aside, half is carried below 46 cm⁻¹ and nine tenths below 364, and the lowest three branches carry 51%. With tunnelling, the conductivity within such a grain is 0.84 W/(m K) along a, 1.01 along b and 0.56 along c. Tunnelling isn't calculated again for the mean values without four-phonon scattering and with one isotope of each element, but is held at 0.56 W/(m K).", "By the fitted force constants, the lowest optical mode at Γ is 47 cm⁻¹, moving the atoms mostly along a, with 50% of its kinetic energy on F (18% on F1 and 17% on F3), 31% on Cu and 19% on Sc; and the lowest mode of the waves that double the cell, at q = (0, 0, 1/2), is 25 cm⁻¹, with 38% of its kinetic energy on F (14% on F2 and 13% on F1), 26% on Ag, 21% on Cu and 14% on Sc. Under 40 cm⁻¹ the fit can be off by tens of cm⁻¹, and can hide a weak instability. A mode can be low because its atoms are heavy, so these shares needn't show which atom is held most loosely.", "At 600 K its phonons are strongly damped. Heat then also shifts their frequencies, which is left out, and can change the value by a third or more.", "A separate calculation of its harmonic spectrum, by frozen waves, found no imaginary mode at its own wavevectors.", "The remaining notes are on the crystal's structure and ground state.", "The crystal's relaxation began in space group P-31c with 18 atoms in the primitive cell, and didn't keep that symmetry.", "The magnetic order is undecided, since the lowest states are too close to rank with confidence.", "The gap depends on the order: in r²SCAN and on the same k-points, another state, with a net moment of 1.0 μB per formula unit, has a gap that is 0.08 eV narrower.", "Against the structure on which the magnetic orders were first compared, the lowest one's relaxation strains the crystal by up to 4.1% and shifts atoms by up to 0.18 Å.", "Without a U, the gap in r²SCAN of a compound with moments on an open d shell can be several times too narrow."]}, "run_times": {"this_property": ["Drawing of randomly displaced supercells: 2 s on 4 vCPUs (Intel Xeon).", "r²SCAN single point, 44 runs (spin-polarised): from 61 s (144 atoms, 4 k-points) to 36 min (180 atoms, 2×2×2 k-mesh) on 16 vCPUs, summing to 2.3 h.", "PBEsol+U single point, 3 runs (spin-polarised): from 18 s (36 atoms, 24 k-points) to 64 s (18 atoms, 180 k-points) on 16 vCPUs (Intel Xeon), summing to 2.0 min.", "PBEsol+U search for the lowest filling of the orbitals (36 atoms, 6 k-points, spin-polarised, light settings): 3.8 min on 4 vCPUs (Intel Xeon).", "PBEsol+U relaxation, 2 runs (36 atoms, spin-polarised): 2.0 min (90 k-points, 2 steps) and 2.4 min (24 k-points, 8 steps) on 16 vCPUs (Intel Xeon).", "PBEsol+U single point with band energies, 2 runs (18 atoms, 180 k-points, spin-polarised): 60 s (bands at 37 k-points) and 90 s (bands at 124 k-points) on 16 vCPUs (Intel Xeon).", "PBEsol+U DFPT permittivity and Born charges with their ground state (18 atoms, 108 k-points, further k-points of its own for the field's response, spin-polarised): 2.6 min on 16 vCPUs (Intel Xeon).", "phono3py and FourPhonon, phonon Boltzmann transport with three-phonon scattering and randomly sampled four-phonon processes, after a fit of force constants to given forces (18 atoms, 350 three-phonon q-points): 5.0 min on 16 vCPUs (Intel Xeon).", "Together these used 42 vCPU-hours."]}}